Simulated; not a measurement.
{"series": "Core levels after adsorption of iPrOH on monoclinic HfO₂(001)", "what_changes": "how the surface is ended", "about": "These values are gathered from the members' own records, and the series may have further members that aren't given here. A pair of members is compared in the methods that have both. The methods disagree on it if two put it in opposite orders, each by more than any stated margin, and it's otherwise too close to tell if one is within that margin. Signs are counted likewise. A percentage is null where the mean size is within the margin. Agreement between methods doesn't show that they're right.", "quantities": [{"quantity": "O 1s binding energy from the clean face's vacuum level, in eV", "methods_and_checks": ["Plane-wave PAW DFT in VASP 6.6.1, as the difference of total energies with and without a core hole, corrected on a surface for the hole's periodic images. Each functional takes the same structure, which r²SCAN+rVV10 in our DFT code relaxed, mostly from a learned potential's proposal. Each element's binding energies are tied to one measured line, so the functionals' agreement on their size shows little, and it's their changes between members that test them. The runs have a frozen core, and on our test molecules r²SCAN's 2p shifts of Al, Si, P and S were on average 6 to 7% larger than all-electron PySCF's, by up to 0.6 eV, and some metals' were off by as large a share or more. A small shift whose initial- and final-state parts nearly cancel can be off by a larger one. A member with unlike atoms of an element gives the sort that its note names. Unless the quantity names an element, that atom can be of another element from one member to the next, as the one that binds comes first. Outside metals each face has its own zero, its vacuum level, so a change of binding energy between faces includes that of their potentials, and spectra wouldn't show it as it stands. Members can differ in their site and coverage, and their own records have the known errors."], "members": [{"member": "bare monoclinic HfO₂(001)", "note": "1s of O in iPrOH, bonded to H and C, and to Hf of the surface; its sort is unchecked against measurements", "r²SCAN": 538.86, "HSE06": 538.88, "PBEsol": 538.86}, {"member": "fluorinated monoclinic HfO₂(001), with 7.6 bridging F per nm²", "note": "1s of O in iPrOH, bonded to H and C, and to Hf of the surface; its sort is unchecked against measurements", "r²SCAN": 538.87, "HSE06": 538.91, "PBEsol": 538.86}, {"member": "aminated monoclinic HfO₂(001), with 3.8 bridging NH₂ and 3.8 bridging OH per nm²", "note": "1s of O in iPrOH, bonded to H and C, and to Hf of the surface; its sort is unchecked against measurements", "r²SCAN": 537.7, "HSE06": 537.72, "PBEsol": 537.7}, {"member": "hydroxylated monoclinic HfO₂(001), with 7.6 bridging OH per nm²", "note": "1s of O in iPrOH, bonded to H and C, and to Hf of the surface; its sort is unchecked against measurements", "r²SCAN": 538.34, "HSE06": 538.37, "PBEsol": 538.33}], "agreement": {"margin": 0.1, "all methods": {"on_each_member's_sign": {"agree": 4, "disagree": 0}, "on_each_pair's_order": {"agree": 5, "disagree": 0, "too_close_to_tell": 1}}, "HSE06 against r²SCAN": {"on_each_member's_sign": {"agree": 4, "disagree": 0}, "on_each_pair's_order": {"agree": 5, "disagree": 0, "too_close_to_tell": 1}, "mean_difference": 0.0275, "mean_absolute_difference_as_percent_of_the_mean_size": 0.0, "mean_absolute_difference_in_changes_between_members_as_percent_of_their_mean_size": 1.7}, "PBEsol against r²SCAN": {"on_each_member's_sign": {"agree": 4, "disagree": 0}, "on_each_pair's_order": {"agree": 5, "disagree": 0, "too_close_to_tell": 1}, "mean_difference": -0.005, "mean_absolute_difference_as_percent_of_the_mean_size": 0.0, "mean_absolute_difference_in_changes_between_members_as_percent_of_their_mean_size": 1.0}}}, {"quantity": "shift from free iPrOH's O bonded to H and C, in eV", "methods_and_checks": ["Plane-wave PAW DFT in VASP 6.6.1, as the difference of total energies with and without a core hole, corrected on a surface for the hole's periodic images. Each functional takes the same structure, which r²SCAN+rVV10 in our DFT code relaxed, mostly from a learned potential's proposal. Each element's binding energies are tied to one measured line, so the functionals' agreement on their size shows little, and it's their changes between members that test them. The runs have a frozen core, and on our test molecules r²SCAN's 2p shifts of Al, Si, P and S were on average 6 to 7% larger than all-electron PySCF's, by up to 0.6 eV, and some metals' were off by as large a share or more. A small shift whose initial- and final-state parts nearly cancel can be off by a larger one. A member with unlike atoms of an element gives the sort that its note names. Unless the quantity names an element, that atom can be of another element from one member to the next, as the one that binds comes first. Outside metals each face has its own zero, its vacuum level, so a change of binding energy between faces includes that of their potentials, and spectra wouldn't show it as it stands. Members can differ in their site and coverage, and their own records have the known errors."], "members": [{"member": "bare monoclinic HfO₂(001)", "note": "1s of O in iPrOH, bonded to H and C, and to Hf of the surface; counted from free iPrOH's O bonded to H and C; its sort is unchecked against measurements", "r²SCAN": 0.36, "HSE06": 0.39, "PBEsol": 0.3}, {"member": "fluorinated monoclinic HfO₂(001), with 7.6 bridging F per nm²", "note": "1s of O in iPrOH, bonded to H and C, and to Hf of the surface; counted from free iPrOH's O bonded to H and C; its sort is unchecked against measurements", "r²SCAN": 0.37, "HSE06": 0.42, "PBEsol": 0.29}, {"member": "aminated monoclinic HfO₂(001), with 3.8 bridging NH₂ and 3.8 bridging OH per nm²", "note": "1s of O in iPrOH, bonded to H and C, and to Hf of the surface; counted from free iPrOH's O bonded to H and C; its sort is unchecked against measurements", "r²SCAN": -0.79, "HSE06": -0.77, "PBEsol": -0.87}, {"member": "hydroxylated monoclinic HfO₂(001), with 7.6 bridging OH per nm²", "note": "1s of O in iPrOH, bonded to H and C, and to Hf of the surface; counted from free iPrOH's O bonded to H and C; its sort is unchecked against measurements", "r²SCAN": -0.16, "HSE06": -0.12, "PBEsol": -0.23}], "agreement": {"margin": 0.1, "all methods": {"on_each_member's_sign": {"agree": 4, "disagree": 0}, "on_each_pair's_order": {"agree": 5, "disagree": 0, "too_close_to_tell": 1}}, "HSE06 against r²SCAN": {"on_each_member's_sign": {"agree": 4, "disagree": 0}, "on_each_pair's_order": {"agree": 5, "disagree": 0, "too_close_to_tell": 1}, "mean_difference": 0.035, "mean_absolute_difference_as_percent_of_the_mean_size": 8.3, "mean_absolute_difference_in_changes_between_members_as_percent_of_their_mean_size": 2.5}, "PBEsol against r²SCAN": {"on_each_member's_sign": {"agree": 4, "disagree": 0}, "on_each_pair's_order": {"agree": 5, "disagree": 0, "too_close_to_tell": 1}, "mean_difference": -0.0725, "mean_absolute_difference_as_percent_of_the_mean_size": 17.3, "mean_absolute_difference_in_changes_between_members_as_percent_of_their_mean_size": 1.8}}}, {"quantity": "C 1s binding energy from the clean face's vacuum level, in eV", "methods_and_checks": ["Plane-wave PAW DFT in VASP 6.6.1, as the difference of total energies with and without a core hole, corrected on a surface for the hole's periodic images. Each functional takes the same structure, which r²SCAN+rVV10 in our DFT code relaxed, mostly from a learned potential's proposal. Each element's binding energies are tied to one measured line, so the functionals' agreement on their size shows little, and it's their changes between members that test them. The runs have a frozen core, and on our test molecules r²SCAN's 2p shifts of Al, Si, P and S were on average 6 to 7% larger than all-electron PySCF's, by up to 0.6 eV, and some metals' were off by as large a share or more. A small shift whose initial- and final-state parts nearly cancel can be off by a larger one. A member with unlike atoms of an element gives the sort that its note names. Unless the quantity names an element, that atom can be of another element from one member to the next, as the one that binds comes first. Outside metals each face has its own zero, its vacuum level, so a change of binding energy between faces includes that of their potentials, and spectra wouldn't show it as it stands. Members can differ in their site and coverage, and their own records have the known errors."], "members": [{"member": "bare monoclinic HfO₂(001)", "note": "1s of C in iPrOH, bonded to H, O and 2 C; its sort is unchecked against measurements", "r²SCAN": 292.69, "HSE06": 292.78, "PBEsol": 292.66}, {"member": "fluorinated monoclinic HfO₂(001), with 7.6 bridging F per nm²", "note": "1s of C in iPrOH, bonded to H, O and 2 C; its sort is unchecked against measurements", "r²SCAN": 292.38, "HSE06": 292.49, "PBEsol": 292.35}, {"member": "aminated monoclinic HfO₂(001), with 3.8 bridging NH₂ and 3.8 bridging OH per nm²", "note": "1s of C in iPrOH, bonded to H, O and 2 C; its sort is unchecked against measurements", "r²SCAN": 291.75, "HSE06": 291.84, "PBEsol": 291.71}, {"member": "hydroxylated monoclinic HfO₂(001), with 7.6 bridging OH per nm²", "note": "1s of C in iPrOH, bonded to H, O and 2 C; its sort is unchecked against measurements", "r²SCAN": 292.09, "HSE06": 292.19, "PBEsol": 292.05}], "agreement": {"margin": 0.1, "all methods": {"on_each_member's_sign": {"agree": 4, "disagree": 0}, "on_each_pair's_order": {"agree": 6, "disagree": 0}}, "HSE06 against r²SCAN": {"on_each_member's_sign": {"agree": 4, "disagree": 0}, "on_each_pair's_order": {"agree": 6, "disagree": 0}, "mean_difference": 0.0975, "mean_absolute_difference_as_percent_of_the_mean_size": 0.0, "mean_absolute_difference_in_changes_between_members_as_percent_of_their_mean_size": 2.3}, "PBEsol against r²SCAN": {"on_each_member's_sign": {"agree": 4, "disagree": 0}, "on_each_pair's_order": {"agree": 6, "disagree": 0}, "mean_difference": -0.035, "mean_absolute_difference_as_percent_of_the_mean_size": 0.0, "mean_absolute_difference_in_changes_between_members_as_percent_of_their_mean_size": 1.3}}}, {"quantity": "shift from free iPrOH's C bonded to H, O and 2 C, in eV", "methods_and_checks": ["Plane-wave PAW DFT in VASP 6.6.1, as the difference of total energies with and without a core hole, corrected on a surface for the hole's periodic images. Each functional takes the same structure, which r²SCAN+rVV10 in our DFT code relaxed, mostly from a learned potential's proposal. Each element's binding energies are tied to one measured line, so the functionals' agreement on their size shows little, and it's their changes between members that test them. The runs have a frozen core, and on our test molecules r²SCAN's 2p shifts of Al, Si, P and S were on average 6 to 7% larger than all-electron PySCF's, by up to 0.6 eV, and some metals' were off by as large a share or more. A small shift whose initial- and final-state parts nearly cancel can be off by a larger one. A member with unlike atoms of an element gives the sort that its note names. Unless the quantity names an element, that atom can be of another element from one member to the next, as the one that binds comes first. Outside metals each face has its own zero, its vacuum level, so a change of binding energy between faces includes that of their potentials, and spectra wouldn't show it as it stands. Members can differ in their site and coverage, and their own records have the known errors."], "members": [{"member": "bare monoclinic HfO₂(001)", "note": "1s of C in iPrOH, bonded to H, O and 2 C; counted from free iPrOH's C bonded to H, O and 2 C; its sort is unchecked against measurements", "r²SCAN": 0.43, "HSE06": 0.47, "PBEsol": 0.35}, {"member": "fluorinated monoclinic HfO₂(001), with 7.6 bridging F per nm²", "note": "1s of C in iPrOH, bonded to H, O and 2 C; counted from free iPrOH's C bonded to H, O and 2 C; its sort is unchecked against measurements", "r²SCAN": 0.13, "HSE06": 0.18, "PBEsol": 0.05}, {"member": "aminated monoclinic HfO₂(001), with 3.8 bridging NH₂ and 3.8 bridging OH per nm²", "note": "1s of C in iPrOH, bonded to H, O and 2 C; counted from free iPrOH's C bonded to H, O and 2 C; its sort is unchecked against measurements", "r²SCAN": -0.51, "HSE06": -0.47, "PBEsol": -0.6}, {"member": "hydroxylated monoclinic HfO₂(001), with 7.6 bridging OH per nm²", "note": "1s of C in iPrOH, bonded to H, O and 2 C; counted from free iPrOH's C bonded to H, O and 2 C; its sort is unchecked against measurements", "r²SCAN": -0.16, "HSE06": -0.12, "PBEsol": -0.25}], "agreement": {"margin": 0.1, "all methods": {"on_each_member's_sign": {"agree": 3, "disagree": 0, "too_close_to_tell": 1}, "on_each_pair's_order": {"agree": 6, "disagree": 0}}, "HSE06 against r²SCAN": {"on_each_member's_sign": {"agree": 4, "disagree": 0}, "on_each_pair's_order": {"agree": 6, "disagree": 0}, "mean_difference": 0.0425, "mean_absolute_difference_as_percent_of_the_mean_size": 13.8, "mean_absolute_difference_in_changes_between_members_as_percent_of_their_mean_size": 1.0}, "PBEsol against r²SCAN": {"on_each_member's_sign": {"agree": 3, "disagree": 0, "too_close_to_tell": 1}, "on_each_pair's_order": {"agree": 6, "disagree": 0}, "mean_difference": -0.085, "mean_absolute_difference_as_percent_of_the_mean_size": 27.6, "mean_absolute_difference_in_changes_between_members_as_percent_of_their_mean_size": 1.3}}}, {"quantity": "shift from free iPrOH's C bonded to 3 H and C, in eV", "methods_and_checks": ["Plane-wave PAW DFT in VASP 6.6.1, as the difference of total energies with and without a core hole, corrected on a surface for the hole's periodic images. Each functional takes the same structure, which r²SCAN+rVV10 in our DFT code relaxed, mostly from a learned potential's proposal. Each element's binding energies are tied to one measured line, so the functionals' agreement on their size shows little, and it's their changes between members that test them. The runs have a frozen core, and on our test molecules r²SCAN's 2p shifts of Al, Si, P and S were on average 6 to 7% larger than all-electron PySCF's, by up to 0.6 eV, and some metals' were off by as large a share or more. A small shift whose initial- and final-state parts nearly cancel can be off by a larger one. A member with unlike atoms of an element gives the sort that its note names. Unless the quantity names an element, that atom can be of another element from one member to the next, as the one that binds comes first. Outside metals each face has its own zero, its vacuum level, so a change of binding energy between faces includes that of their potentials, and spectra wouldn't show it as it stands. Members can differ in their site and coverage, and their own records have the known errors."], "members": [{"member": "bare monoclinic HfO₂(001)", "note": "1s of C in iPrOH, bonded to 3 H and C; counted from free iPrOH's C bonded to 3 H and C (the one at 290.73 eV in r²SCAN, 1.52 Å from its heavy neighbour); its sort is unchecked against measurements. Of its like atoms that share a line, only the one with the hole gives the shift. They differ in the gas, so a step to another member can include a change of atom.", "r²SCAN": -0.07, "HSE06": -0.07, "PBEsol": -0.14}, {"member": "fluorinated monoclinic HfO₂(001), with 7.6 bridging F per nm²", "note": "1s of C in iPrOH, bonded to 3 H and C; counted from free iPrOH's C bonded to 3 H and C (the mean of 2 such atoms, at 290.64 eV in r²SCAN, which lie from 290.56 to 290.73); its sort is unchecked against measurements", "r²SCAN": -0.1, "HSE06": -0.07, "PBEsol": -0.17}, {"member": "aminated monoclinic HfO₂(001), with 3.8 bridging NH₂ and 3.8 bridging OH per nm²", "note": "1s of C in iPrOH, bonded to 3 H and C; counted from free iPrOH's C bonded to 3 H and C (the mean of 2 such atoms, at 290.64 eV in r²SCAN, which lie from 290.56 to 290.73); its sort is unchecked against measurements", "r²SCAN": -0.42, "HSE06": -0.39, "PBEsol": -0.5}, {"member": "hydroxylated monoclinic HfO₂(001), with 7.6 bridging OH per nm²", "note": "1s of C in iPrOH, bonded to 3 H and C; counted from free iPrOH's C bonded to 3 H and C (the mean of 2 such atoms, at 290.64 eV in r²SCAN, which lie from 290.56 to 290.73); its sort is unchecked against measurements", "r²SCAN": -0.15, "HSE06": -0.12, "PBEsol": -0.23}], "agreement": {"margin": 0.1, "all methods": {"on_each_member's_sign": {"agree": 2, "disagree": 0, "too_close_to_tell": 2}, "on_each_pair's_order": {"agree": 3, "disagree": 0, "too_close_to_tell": 3}}, "HSE06 against r²SCAN": {"on_each_member's_sign": {"agree": 2, "disagree": 0, "too_close_to_tell": 2}, "on_each_pair's_order": {"agree": 3, "disagree": 0, "too_close_to_tell": 3}, "mean_difference": 0.0225, "mean_absolute_difference_as_percent_of_the_mean_size": 12.2, "mean_absolute_difference_in_changes_between_members_as_percent_of_their_mean_size": 8.2}, "PBEsol against r²SCAN": {"on_each_member's_sign": {"agree": 2, "disagree": 0, "too_close_to_tell": 2}, "on_each_pair's_order": {"agree": 3, "disagree": 0, "too_close_to_tell": 3}, "mean_difference": -0.075, "mean_absolute_difference_as_percent_of_the_mean_size": 40.5, "mean_absolute_difference_in_changes_between_members_as_percent_of_their_mean_size": 3.6}}}, {"quantity": "shift from the substrate's own line, of a surface atom that the species has changed, in eV", "methods_and_checks": ["Plane-wave PAW DFT in VASP 6.6.1, as the difference of total energies with and without a core hole, corrected on a surface for the hole's periodic images. Each functional takes the same structure, which r²SCAN+rVV10 in our DFT code relaxed, mostly from a learned potential's proposal. Each element's binding energies are tied to one measured line, so the functionals' agreement on their size shows little, and it's their changes between members that test them. The runs have a frozen core, and on our test molecules r²SCAN's 2p shifts of Al, Si, P and S were on average 6 to 7% larger than all-electron PySCF's, by up to 0.6 eV, and some metals' were off by as large a share or more. A small shift whose initial- and final-state parts nearly cancel can be off by a larger one. A member with unlike atoms of an element gives the sort that its note names. Unless the quantity names an element, that atom can be of another element from one member to the next, as the one that binds comes first. Outside metals each face has its own zero, its vacuum level, so a change of binding energy between faces includes that of their potentials, and spectra wouldn't show it as it stands. Members can differ in their site and coverage, and their own records have the known errors."], "members": [{"member": "bare monoclinic HfO₂(001)", "note": "4f7/2 of surface Hf bonded to 4 O, and to O of the species; its sort is unchecked against measurements", "r²SCAN": 0.26, "HSE06": 0.28, "PBEsol": 0.27}, {"member": "fluorinated monoclinic HfO₂(001), with 7.6 bridging F per nm²", "note": "4f7/2 of surface Hf bonded to 4 O and 2 F, and to O of the species; its sort is unchecked against measurements", "r²SCAN": 0.13, "HSE06": 0.14, "PBEsol": 0.13}, {"member": "aminated monoclinic HfO₂(001), with 3.8 bridging NH₂ and 3.8 bridging OH per nm²", "note": "4f7/2 of surface Hf bonded to 5 O and N, and to O of the species; its sort is unchecked against measurements", "r²SCAN": -0.15, "HSE06": -0.14, "PBEsol": -0.14}, {"member": "hydroxylated monoclinic HfO₂(001), with 7.6 bridging OH per nm²", "note": "4f7/2 of surface Hf bonded to 6 O, and to O of the species; its sort is unchecked against measurements", "r²SCAN": 0.04, "HSE06": 0.05, "PBEsol": 0.05}], "agreement": {"margin": 0.1, "all methods": {"on_each_member's_sign": {"agree": 3, "disagree": 0, "too_close_to_tell": 1}, "on_each_pair's_order": {"agree": 5, "disagree": 0, "too_close_to_tell": 1}}, "HSE06 against r²SCAN": {"on_each_member's_sign": {"agree": 3, "disagree": 0, "too_close_to_tell": 1}, "on_each_pair's_order": {"agree": 5, "disagree": 0, "too_close_to_tell": 1}, "mean_difference": 0.0125, "mean_absolute_difference_as_percent_of_the_mean_size": 8.6, "mean_absolute_difference_in_changes_between_members_as_percent_of_their_mean_size": 2.3}, "PBEsol against r²SCAN": {"on_each_member's_sign": {"agree": 3, "disagree": 0, "too_close_to_tell": 1}, "on_each_pair's_order": {"agree": 5, "disagree": 0, "too_close_to_tell": 1}, "mean_difference": 0.0075, "mean_absolute_difference_as_percent_of_the_mean_size": 5.2, "mean_absolute_difference_in_changes_between_members_as_percent_of_their_mean_size": 2.3}}}]}